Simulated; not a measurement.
{"formula": "SrTaO2N", "space_group": "Ima2", "property": "second-order optical susceptibility", "method": {"name": "r²SCAN perturbation theory to third order, for the electrons at low frequency with the ions held", "program": "The DFT code, with our own scripts for the figures over directions", "known_error": "In our tests on CdTe, ZnGeP₂, GaAs and ZnO, whose gaps in r²SCAN are under 1.5 eV, the largest entries were 1.2, 1.2, 1.35 and 3.2 times those measured with infrared light (ZnO's by Zu et al., arXiv:2304.14532), and a smaller entry was far rougher."}, "notes": ["The response has local fields but no excitons, and keeps r²SCAN's own gap, which is about 1.3 eV on its k-mesh, though a mesh can miss the band edges.", "d is half of χ⁽²⁾, in Voigt's notation with x, y and z along a, b and c. Symmetry, and Kleinman's at low frequency, gives the entries that aren't listed, and all change sign in the inverted crystal.", "A powder's d is Kurtz and Perry's root mean square over orientations, which ignores phase matching. The largest d is a size, without its sign.", "The values leave out spin–orbit coupling.", "The remaining notes are on the crystal's structure and ground state.", "The gap in r²SCAN is typically 20 to 30% too narrow, by our tests.", "With spin–orbit coupling a gap in r²SCAN is usually too narrow, so it needn't be nearer the real one than the gap without."], "caution": "Some of these results are doubtful; see the notes after them.", "structure": {"cell": {"a": 5.714, "b": 5.743, "c": 7.978}, "sites": [["Sr", "4b", 0.25, 0.2473, 0], ["Ta", "4b", 0.25, 0.7335, 0.2466], ["O", "4a", 0, 0, 0.2096], ["O", "4b", 0.25, 0.6975, 0.9895], ["N", "4a", 0, 0, 0.7644]], "relaxed_in": "r²SCAN", "starting_structure": "a calculated one from the Alexandria database"}, "values": {"powder_d_pm_per_V": 5.29, "largest_d_with_pump_and_harmonic_polarised_alike_pm_per_V": 9.4, "light_polarised_for_that_d": "along c", "d_pm_per_V": {"d33": -9.4, "d31": 4.89, "d32": -3.65}, "refractive_indices_for_light_polarised": {"along a": 2.934, "along b": 2.533, "along c": 2.303}, "miller_ratio_pm_per_V": 0.027}, "ground_state": {"method": "r²SCAN", "program": "dft", "energy_above_hull_meV_per_atom": 0, "magnetic_order": "none"}, "notes_on_the_results": {"notes": ["Miller's ratio is the powder's d over the cube of the mean linear susceptibility. The run bounds its own numerical error at 0.03 pm/V in an entry of d.", "A vibration at Γ is imaginary, at 125i cm⁻¹, so in r²SCAN the crystal would distort, unless zero-point motion or heat holds it. The values are for the structure as it stands."]}, "run_times": {"this_property": ["r²SCAN DFPT Raman tensors and χ⁽²⁾ with their ground state (10 atoms, 4×4×4 k-mesh, 8×8×8 k-mesh for the density and further k-points of its own for the field's response): 6.0 min on 16 vCPUs (Intel Xeon)."]}}